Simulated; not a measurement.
{"formula": "SnTaO3", "space_group": "C2", "property": "Raman spectrum", "method": {"name": "harmonic modes at Γ, from force constants by perturbation theory in r²SCAN", "program": "The DFT code, with our own scripts for the modes and their symmetries", "known_error": "In our tests on 8 metals, half of 23 measured Raman lines were met within 2.1%, but three were 13 to 15% off."}, "notes": ["Only a few kinds of bond are examined in naming a mode's motion, so it may also stretch others.", "The lines' areas aren't calculated.", "The k-points can move a metal's low modes far: in our tests a denser mesh raised one by half in one metal, and made a large imaginary one real in another.", "The values leave out spin–orbit coupling."], "caution": "Some of these results are doubtful; see the notes after them.", "structure": {"cell": {"a": 5.303, "b": 9.185, "c": 7.049, "beta": 103.35}, "sites": [["Sn", "2a", 0, 0, 0], ["Sn", "2a", 0, 0.3326, 0], ["Ta", "2b", 0, 0.1632, 0.5], ["Ta", "2b", 0, 0.5016, 0.5], ["O", "4c", 0.0486, 0.3298, 0.3336], ["O", "4c", 0.1436, 0.0267, 0.3299], ["O", "4c", 0.1517, 0.6284, 0.3395]], "relaxed_in": "r²SCAN", "starting_structure": "a calculated one from the Alexandria database"}, "values": {"lines_allowed_by_symmetry": 27, "strongest_line_cm-1": null, "strongest_line_percent_of_area": null, "strongest_line_efficiency_1e-9_per_cm_per_sr": null, "total_efficiency_1e-9_per_cm_per_sr": null, "lines": [{"frequency_cm-1": 37, "symmetry": "B", "kinetic_energy_and_motion": "Sn 57%, Ta 38%"}, {"frequency_cm-1": 54, "symmetry": "A", "kinetic_energy_and_motion": "Sn 66%, Ta 28%"}, {"frequency_cm-1": 69, "symmetry": "B", "kinetic_energy_and_motion": "Ta 88%"}, {"frequency_cm-1": 87, "symmetry": "B", "kinetic_energy_and_motion": "Sn 94%"}, {"frequency_cm-1": 104, "symmetry": "B", "kinetic_energy_and_motion": "Sn 59%, Ta 23%, O 19%"}, {"frequency_cm-1": 147, "symmetry": "B", "kinetic_energy_and_motion": "Sn 93%"}, {"frequency_cm-1": 153, "symmetry": "A", "kinetic_energy_and_motion": "Sn 99%"}, {"frequency_cm-1": 189, "symmetry": "B", "kinetic_energy_and_motion": "O 95%"}, {"frequency_cm-1": 210, "symmetry": "A", "kinetic_energy_and_motion": "O 95%"}, {"frequency_cm-1": 213, "symmetry": "B", "kinetic_energy_and_motion": "O 89%"}, {"frequency_cm-1": 223, "symmetry": "A", "kinetic_energy_and_motion": "O 89%"}, {"frequency_cm-1": 238, "symmetry": "A", "kinetic_energy_and_motion": "Ta 82%, O 18%"}, {"frequency_cm-1": 251, "symmetry": "B", "kinetic_energy_and_motion": "Ta 84%"}, {"frequency_cm-1": 311, "symmetry": "B", "kinetic_energy_and_motion": "O 83%, Ta 16%"}, {"frequency_cm-1": 315, "symmetry": "A", "kinetic_energy_and_motion": "O 85%"}, {"frequency_cm-1": 399, "symmetry": "B", "kinetic_energy_and_motion": "O 92%; stretches Ta–O"}, {"frequency_cm-1": 459, "symmetry": "A", "kinetic_energy_and_motion": "O 95%; stretches Ta–O"}, {"frequency_cm-1": 470, "symmetry": "B", "kinetic_energy_and_motion": "O 91%; stretches Ta–O"}, {"frequency_cm-1": 515, "symmetry": "B", "kinetic_energy_and_motion": "O 89%; stretches Ta–O"}, {"frequency_cm-1": 529, "symmetry": "A", "kinetic_energy_and_motion": "O 99%; stretches Ta–O"}, {"frequency_cm-1": 534, "symmetry": "B", "kinetic_energy_and_motion": "O 97%; stretches Ta–O"}, {"frequency_cm-1": 557, "symmetry": "B", "kinetic_energy_and_motion": "O 100%; stretches Ta–O"}, {"frequency_cm-1": 558, "symmetry": "A", "kinetic_energy_and_motion": "O 99%; stretches Ta–O"}, {"frequency_cm-1": 635, "symmetry": "A", "kinetic_energy_and_motion": "O 97%; stretches Ta–O"}, {"frequency_cm-1": 654, "symmetry": "B", "kinetic_energy_and_motion": "O 94%; stretches Ta–O"}, {"frequency_cm-1": 726, "symmetry": "A", "kinetic_energy_and_motion": "O 100%; stretches Ta–O"}, {"frequency_cm-1": 794, "symmetry": "A", "kinetic_energy_and_motion": "O 100%; stretches Ta–O"}], "optical_modes_by_where_symmetry_allows_them": {"Raman and infrared": "12A + 15B"}}, "ground_state": {"method": "r²SCAN", "program": "dft", "energy_above_hull_meV_per_atom": 108, "magnetic_order": "none"}, "notes_on_the_results": {"notes": ["In r²SCAN the crystal has no gap, so any laser would be in resonance.", "A separate calculation of its harmonic spectrum, by frozen waves, found no imaginary mode at its own wavevectors.", "The remaining notes are on the crystal's structure and ground state.", "The ground state's bands, in r²SCAN, touch or overlap only slightly, and that functional can close a real gap."]}, "run_times": {"this_property": ["r²SCAN DFPT Γ-point phonons with their ground state (10 atoms, 640 k-points): 41 min on 16 vCPUs (Intel Xeon)."]}}